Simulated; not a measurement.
{"formula": "TaVIr2Ge2", "space_group": "Pm", "property": "band gap", "method": {"name": "HSE06, without phonons or spin–orbit coupling, but for the values that name the coupling", "program": "dft", "known_error": "In our tests on nine compounds of Pd, Pt or Ir without moments, none an oxide, fluoride or chloride, HSE06 missed the measured gap by 0.3 eV on average, either way."}, "notes": ["In our tests on eight semiconductors of Ru or Ir, HSE06's gaps were 0.3 eV wider than measured on average, and r²SCAN's were the nearer in six.", "HSE06's band edges were sought on its k-mesh, at points where the ground state's bands lie at or near their edges, and where its own levels pointed to a narrower gap. So a place that symmetry doesn't fix is usually taken from those bands, and is only rough.", "The change that spin–orbit coupling makes to the gap is from HSE06 made self-consistent with it.", "Coordinates of k are in the reciprocal axes of the conventional cell."], "structure": {"cell": {"a": 8.334, "b": 4.172, "c": 12.498, "beta": 109.47}, "sites": [["Ta", "1a", 0, 0, 0], ["Ta", "1a", 0.2452, 0, 0.4964], ["Ta", "1a", 0.4964, 0, 0.999], ["Ta", "1b", 0.6228, 0.5, 0.7462], ["V", "1a", 0.7473, 0, 0.4948], ["V", "1b", 0.1193, 0.5, 0.7448], ["V", "1b", 0.3747, 0.5, 0.25], ["V", "1b", 0.8715, 0.5, 0.2489], ["Ir", "1a", 0.1813, 0, 0.8684], ["Ir", "1a", 0.4389, 0, 0.372], ["Ir", "1a", 0.6865, 0, 0.8736], ["Ir", "1a", 0.9288, 0, 0.3699], ["Ir", "1b", 0.0645, 0.5, 0.129], ["Ir", "1b", 0.3046, 0.5, 0.6234], ["Ir", "1b", 0.5606, 0.5, 0.1274], ["Ir", "1b", 0.8116, 0.5, 0.6178], ["Ge", "1a", 0.1246, 0, 0.2508], ["Ge", "1a", 0.3701, 0, 0.7476], ["Ge", "1a", 0.6217, 0, 0.2486], ["Ge", "1a", 0.8723, 0, 0.7425], ["Ge", "1b", 0.2465, 0.5, 0.9974], ["Ge", "1b", 0.499, 0.5, 0.4959], ["Ge", "1b", 0.7504, 0.5, 0.0027], ["Ge", "1b", 0.9927, 0.5, 0.4933]], "relaxed_in": "r²SCAN", "starting_structure": "a calculated one from the Open Quantum Materials Database"}, "values": {"band_gap_eV": 1.22, "gap_type": "indirect", "valence_top_at": "zone-boundary point k = (0, 0, 0.5)", "conduction_bottom_at": "zone-boundary point k = (0, 0.5, 0.5)", "least_direct_gap_eV": 1.46, "least_direct_gap_at": "near k = (0, 0, 0.28)", "band_gap_with_spin_orbit_eV": 1.2, "least_direct_gap_with_spin_orbit_eV": 1.44}, "ground_state": {"method": "r²SCAN", "program": "dft", "energy_above_hull_meV_per_atom": 12, "band_gap_eV": 0.6, "band_gap_with_spin_orbit_eV": 0.58, "magnetic_order": "none"}, "run_times": {"this_property": ["HSE06 single point with band energies (24 atoms, 50 k-points, bands at 8 k-points): 86 s on 32 vCPUs (AMD EPYC).", "HSE06 single point with band energies (24 atoms, 12 k-points, bands at 3 k-points): 41 s on 16 vCPUs (AMD EPYC).", "HSE06+SOC single point with band energies (24 atoms, 12 k-points, bands at 3 k-points): 4.9 min on 32 vCPUs (Intel Xeon).", "Together these used 3.6 vCPU-hours."]}}